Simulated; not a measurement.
{"formula": "V3O7", "space_group": "Pmmn", "property": "magnetic ground state among collinear orders", "method": {"name": "r²SCAN+U+rVV10 (U = 1 eV on V)", "program": "dft", "known_error": "On oxides and halides with a U in our tests, it told rightly whether a magnet has a net moment or is an antiferromagnet in 158 of 184, missed measured ordered moments by 0.3 μB on average, and gave an order to 10 of 11 that really have none. Its competing phases and elements may have used any of our builds. Put on one zero, their energies agreed within 0.13 meV per atom in nine of ten, but about one magnetic run in fifty ended in another state."}, "notes": ["The moments are spins alone, and a site's is that within a sphere whose radius is about 0.4 of its atom's shortest bond.", "A label such as V1 counts that element's sites, in the structure's order.", "A U can give moments to a compound with one d electron that really has none, as it does the metal SrVO₃, and VO₂, whose ions really pair."], "caution": "Some of these results are doubtful; see the notes after them.", "structure": {"origin_choice": 2, "cell": {"a": 5.393, "b": 10.659, "c": 4.196}, "sites": [["V", "2a", 0.25, 0.25, 0.119], ["V", "4e", 0.25, 0.5234, 0.8878], ["O", "2a", 0.25, 0.25, 0.4976], ["O", "4e", 0.25, 0.5294, 0.5128], ["O", "8g", 0.0206, 0.1144, 0.9988]], "relaxed_in": "r²SCAN+U+rVV10 (U = 1 eV on V)", "starting_structure": "a calculated one from the Materials Project"}, "values": {"magnetic_order": "ferromagnetic", "kind_of_order_is_decided_in_this_method": false, "net_moment_μB_per_formula_unit": 1.0, "magnetisation_T": 0.097, "site_moments_μB": {"V1": 0.67, "V2": 0.04, "O1": -0.12}, "list_of_orders": [{"order": "parallel spins", "energy_meV_per_magnetic_atom": 0}, {"order": "spins opposed in all of the V1–V1 pairs at 4.20 Å, none at 5.39 Å and none at 6.06 Å", "energy_meV_per_magnetic_atom": 0.3}, {"order": "spins opposed in none of the V1–V1 pairs at 4.20 Å, all at 5.39 Å and half at 6.06 Å", "energy_meV_per_magnetic_atom": 0.6}, {"order": "spins opposed in half of the V1–V1 pairs at 4.20 Å, all at 5.39 Å and half at 6.06 Å", "energy_meV_per_magnetic_atom": 0.6}]}, "ground_state": {"method": "r²SCAN+U+rVV10", "program": "dft", "energy_above_hull_meV_per_atom": 43}, "notes_on_the_results": {"notes": ["By their coarse meshes of k-points, the list's energies can be several meV off.", "The lowest orders that were compared lie within 1 meV per magnetic atom of each other, so in this method the crystal would order only below about 10 K, if at all, unless other pairs of spins couple more strongly.", "The crystal's relaxation began in space group Pnma with 40 atoms in the primitive cell, and ended within 0.03 Å of the higher symmetry of space group Pmmn.", "Another structure of this formula, one from the Materials Project in space group C2/c, lies 36 meV per atom below the crystal.", "The magnetic order is undecided, since the lowest states are too close to rank with confidence. One of them has opposed spins and no net moment, and the values are for another.", "This is the lowest state found from 16 collinear starts. The list's distances and energies, per magnetic atom, are from rougher runs with fewer k-points, on the structure relaxed from parallel spins. With the two compared states relaxed and with the full k-points, the best other state lies 0.3 meV per magnetic atom higher. In the rougher runs, an opposed order at +0.6 meV per magnetic atom has a gap in r²SCAN+U+rVV10 that is 0.10 eV wider than parallel spins'. The list leaves out further states, from +0.6 up. The atoms that count as magnetic here are 1/3 of the V.", "The electrons with a U may settle in several states, and this is the lowest that a search found in this cell."]}}